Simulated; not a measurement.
{"fragment": "O", "formula": "O", "covered_by": "CO*, 9 in the cell, or 7.8 a nm²", "face": "NiSi₂(111)", "about": "Part of a network of reactions for the thermal atomic layer deposition of NiSi2 on itself. The slab was cut from the crystal at rev-vdW-DF2's lattice (a = 5.437 Å), and is 10.9 Å thick, with its lowest 50% of atoms held and Si outermost. In rev-vdW-DF2 it had the lowest surface energy of 18 endings of 9 low-index faces that aren't polar, each in its smallest cell, at chemical potentials midway between those of the film's equilibria with its two neighbouring solids. In rev-vdW-DF2's tests of this slab with Cl, CO and an adatom, a finer k-mesh than the energies' moved an energy of adsorption by up to 0.02 eV (2.5%), a wider cell (where the site was the same) by 0.009 eV (1.1%), and more held layers by 0.01 eV (1.2%), where the percentages are of those energies' mean size.", "method": "Plane-wave PAW DFT in our DFT code. rev-vdW-DF2 made the structures and vibrations, from starts that learned potentials proposed, and r²SCAN+rVV10, optB88-vdW and RPBE are single points on those structures. optB88-vdW is close kin to rev-vdW-DF2, so their agreement shows little. RPBE has no dispersion, so it binds large fragments too weakly, to the slab and to each other. A star marks what is adsorbed. Energies are electronic, with no zero-point energy unless they say so. PET-MAD ran with D3 dispersion. The slab is Ni36Si72, with its lowest 54 atoms held, in a cell of 1.15 nm² by 27.5 Å, with a dipole correction. Its k-mesh is 2×2 shifted for structures and 3×3 shifted for energies, which are extrapolated from a Gaussian smearing of 0.2 eV. Each energy had a search for lower electronic states. rev-vdW-DF2's also tested for a magnet, and the other methods have spin only where it found one. In a bond or a structure the slab's atoms are marked (s) and the layer's (l), and z is from the slab's highest atom under the layer alone. Atoms count as bonded within 1.22 times the sum of their covalent radii plus 0.1 Å, and hollows of different stacking aren't told apart. Wavenumbers are with the slab held still, so by the reduced mass the stretch of a bond to one of its atoms is too low, by up to about half where that atom is much the lighter. The layer is held still too, so the stretch of a heavy atom's bond to one of its light atoms can be several times too low. The layer's copies are spectators, and whatever the equation names is added to them. Every structure has that same count, which stay whole on the slab but are arranged anew, and its energy is taken against the layer alone, as its own search arranged it, which needn't be the lowest way. What is added can squeeze the spectators into the rest of a small cell, which can cost more than on a wide face at this coverage. Only a metal atom that is added, bare or in a complex, may bond to spectators, and not if one of its ligands is their like. Any other bond to one counts as another species, and so as another step. Whether such a layer would form, or last at a process's temperature, isn't tested here.", "the_layer_alone_in_rev-vdW-DF2": {"copies_by_their_bonds": {"C to 1 Si": 5, "C to 1 Ni and 1 Si": 4}}, "known_errors": ["Against 9 binding energies of H, O and small molecules on Ru, Rh and Ir, derived from measurements, the mean absolute error was 0.33 eV (29% of the mean size) in rev-vdW-DF2, 0.49 (43%) in r²SCAN+rVV10, 0.33 (29%) in optB88-vdW and 0.29 (25%) in RPBE. In rev-vdW-DF2, all of them were too strong. RPBE's error is mostly that of NH₃ and two alkanes, which it binds too weakly or not at all. In rev-vdW-DF2, 7 differences between them of over 0.2 eV (0.61 on average) were 25% off, and 100% had the right sign. So rev-vdW-DF2 missed our pass mark (0.2 eV and 25%, with differences under 50% off and 85% right in sign). Trends between faces are barely tested. No measured case had a halogen, a precursor or a large ligand, or was on Mo or a compound.", "That check is of clean faces. Among spectators only two values were checked, water's binding among O on Ru and CO's barrier to burning among O on Rh (with 0.44 of a layer, against the measured 0.5), and the mean absolute error was 0.18 eV (20% of the mean size) in rev-vdW-DF2, 0.33 (37%) in r²SCAN+rVV10, 0.18 (21%) in optB88-vdW and 0.27 (30%) in RPBE. These are too few for a pass.", "A lower arrangement may exist. A fragment that is no step's reactant has seldom had such a start.", "Of 161 random states and tops on covered faces, a search twice as long from another seed found one lower by over 0.1 eV for 29 (18%), by 1.12 eV at most, and only a higher one for 25. It found one for 1 of the 2 that had none.", "In 14 random cases with no spin in the narrower cells, VASP's r²SCAN+rVV10 gave the saddles' heights over their two ends within 0.008 eV of this program's on average (1.0% of their mean size), and 0.04 eV at worst."], "search": "The learned potential PET-MAD relaxed 121 starts, and then 64 changes to the lowest. Some were set aside, as it bonded to a spectator (28 starts); two spectators came within bonding distance (12 starts); one of the slab's atoms left its site (1 start); a spectator rose out of contact with the slab (1 start). Another learned potential relaxed the lowest again. DFT relaxed 5 of the proposed structures.", "reaction": "H2O(g) → O* + H2(g)", "its_energy_eV": {"covered": {"rev-vdW-DF2": -1.28, "r²SCAN+rVV10": -1.44, "optB88-vdW": -1.43, "RPBE": -0.79, "range": "0.65 eV, 53% of their mean size (0.16 eV without RPBE)", "signs": "agree"}, "clean": {"rev-vdW-DF2": -0.07, "r²SCAN+rVV10": -0.01, "optB88-vdW": -0.22, "RPBE": 0.11}}, "rise_from_the_clean_face_eV": {"rev-vdW-DF2": -1.21, "r²SCAN+rVV10": -1.43, "optB88-vdW": -1.21, "RPBE": -0.9, "range": "0.53 eV, 45% of their mean size (0.22 eV without RPBE)", "signs": "agree"}, "in_rev-vdW-DF2": {"bonded": "O to 2 Si", "bonded_on_the_clean_face": "O to 1 Si", "bonds_to_the_slab_Å": {"O1–Si(s)": [1.71, 1.71]}, "bader_charge_e": -1.6, "work_function_eV": {"the_layer_alone": 5.31, "with_it": 5.23}, "wavenumbers_cm-1": "242 542 579", "to_the_nearest_spectators_Å": ["O1–C(l) 2.80", "O1–C(l) 3.15", "O1–C(l) 3.16"], "structure_Å": "O1 0.00 0.00 1.28; Si(s) -0.45 -1.24 0.19; Si(s) 0.87 0.99 0.19; C(l) -2.36 1.48 1.46; C(l) 2.69 1.51 0.62; C(l) -0.12 -3.10 0.65"}, "doubts": ["Some of these results are doubtful; see the notes after them."], "notes_on_the_results": {"doubts": ["O*, with the layer, moves an atom of the slab by about 0.97 Å, so it doesn't simply lie on the face as that was cut.", "In rev-vdW-DF2 1 of 5 starts of O* didn't stay as they were. The lowest of those bonded to a spectator, or changed or pushed off one, 0.35 eV below the given state, which may be short-lived.", "The layer itself may not last. In rev-vdW-DF2 a structure of it in which two copies came within bonding distance lay 0.56 eV lower, and was set aside."]}, "run_times": ["a search for a fragment's layers with the learned potential PET-MAD (144 atoms): 4,482 s on 16 vCPUs (AMD EPYC).", "anneals by molecular dynamics, and relaxations with a learned potential, and not DFT (126 atoms): 130 s on one shared H100.", "relaxations with a learned potential, and not DFT, 2 runs (126 to 127 atoms): 2 s each on one shared H100.", "rev-vdW-DF2 relaxation of a slab in our DFT code, 10 runs (126 to 127 atoms): 203 to 527 s each on 16 vCPUs (AMD EPYC, Intel Xeon).", "rev-vdW-DF2 single point on a slab in our DFT code, with a search for lower electronic states, 3 runs (126 to 127 atoms): 56 to 514 s each on 16 vCPUs (AMD EPYC, Intel Xeon).", "a search for a fragment's poses with the learned potential PET-MAD (109 atoms): 77 s on 16 vCPUs (AMD EPYC).", "a search for a fragment's poses among spectators with the learned potential PET-MAD (127 atoms): 629 s on 16 vCPUs (AMD EPYC).", "r²SCAN+rVV10 single point on a slab in our DFT code, with a search for lower electronic states, 2 runs (126 to 127 atoms): 139 to 286 s each on 16 vCPUs (AMD EPYC).", "optB88-vdW single point on a slab in our DFT code, with a search for lower electronic states, 2 runs (126 to 127 atoms): 68 to 97 s each on 16 vCPUs (AMD EPYC).", "RPBE single point on a slab in our DFT code, with a search for lower electronic states, 2 runs (126 to 127 atoms): 78 to 185 s each on 16 vCPUs (AMD EPYC, Intel Xeon).", "rev-vdW-DF2 force constants of an adsorbate by finite differences in our DFT code (127 atoms): 169 s on 16 vCPUs (AMD EPYC)."]}